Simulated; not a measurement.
{"material": "amorphous SiO₂/largely crystalline HfO₂ with an oxide layer of 50% Lu and 50% V", "family": "dipole layers between amorphous silica and largely crystalline hafnia", "design": {"dopant": "V", "codopant": "Lu", "share": 50}, "added_cations_1e14_per_cm2": {"Lu": 3.63, "V": 3.63}, "method": "Learned potentials made this structure. NEP89 quenched the two films, and PET-MAD relaxed them, and then, with every mass set to 25 u, melted the middle of the stack at 5000 K, held it at 3200 K for 4.5 ps, cooled it to 1400 K in 9 ps and then to 100 K, and relaxed it. r²SCAN at 500 eV (PAW, Γ point, dipole correction) then relaxed it for up to 12 steps, towards 0.12 eV/Å. Atoms tagged 0 stayed where the potentials put them, and those tagged 2 moved as one body. The undoped stacks' and crystalline oxides' values were calculated beforehand in the DFT code, with the same PAW files. A threshold shift is the vacuum step of a blank, which is the same stack with a layer of HfO₂, less this stack's.", "check_against_measurements": "This method missed its check: for six elements, differences between mean shifts were 0.32 V off, where 0.25 was allowed and predicting no change gives 0.44. That supports a large change's direction, and not its size. The other quantities are unchecked. No measured shift was compared for Lu. No measured shift was compared for V.", "limits": "There is no silicon channel, gate metal or fixed charge, and the layer was put at the interface by hand. The potentials have no explicit long-range electrostatics. PET-MAD's energies favour large dipoles more than r²SCAN's do, so it probably exaggerates differences between layers. The slab's free faces can set its gap. The melt's height is fixed by an assumed volume for each oxide, which the added thickness mostly repeats.", "note": "This is one small glass. Its step scatters from glass to glass by 0.6 to 1.2 V, depending on the layer, so only the mean of many is a prediction. A state's shares are as the DFT code divides it among the atoms, and another division would give other shares.", "zero_of_the_shifts": "The blank only adds HfO₂ to HfO₂, which should shift nothing, yet its vacuum step lies 0.26 ± 0.05 V from that of the stack with no layer, for an unknown cause. So the zero of these shifts is unsure by about that much, and those from the blank were mostly more negative than the measured ones. This layer's mean shift is negative from the blank and positive from the stack with no layer, so the calculation doesn't show which way it moves a threshold.", "threshold_shift_of_all_cells_V": {"mean": -0.132, "standard_error": 0.076, "cells": 128, "mean_from_the_stack_with_no_layer": 0.132}, "r2SCAN": {"vacuum_step_hafnia_less_silica_eV": 0.422, "slab_gap_eV": 1.086, "highest_filled_state_shares": {"O": 0.94, "Si": 0.0, "Hf": 0.03, "Lu": 0.02, "V": 0.0}, "lowest_empty_state_shares": {"O": 0.28, "Si": 0.01, "Hf": 0.0, "Lu": 0.01, "V": 0.7}, "threshold_shift_V": -2.041, "largest_force_left_eV_per_angstrom": 0.083, "dopants": {"Lu": {"effective_coordination_number": 5.07, "oxygen_bond_angstrom": 2.2, "share_of_its_oxygens_on_Si": 0.37, "share_of_its_oxygens_on_Hf": 0.58}, "V": {"effective_coordination_number": 3.74, "oxygen_bond_angstrom": 1.723, "share_of_its_oxygens_on_Si": 0.27, "share_of_its_oxygens_on_Hf": 0.53}}, "Si_O_Si_bridges": 41, "oxygens_on_one_Si": 14, "O_O_bonds": 0}, "structure_from_the_learned_potentials": {"cell_angstrom": [10.5, 10.5, 30.0], "elements": "O O O O O O Si Si O Si Si O Si Si O O O Si O O O O O Si O Si O O O O O O Si O O Si Si Si O Si O O O O Si O O O Si O O Si Si Si O Si O O O Si O Si O O O Si O O O Si O O O Hf O Hf O O Hf O O O O O Hf Hf O O O O O O Hf O Hf O O O O Hf O O O O O O Hf Hf Hf Hf O O Hf O O O Hf Hf O O O Hf O O O Hf Hf Hf O Hf O O O Hf Hf O O Hf O O O O O Hf O O O O Lu O Lu V Lu O O O O V O O V Lu O O O O V O", "tags": "010010110101110000001111100001100101110110010101000011100010001111111111211221122212122212112112111122211112121122222122212122222121121112112111111111111111111111111111", "positions_angstrom": [[6.141, 8.973, 7.552], [10.493, 4.085, 11.85], [9.391, 1.949, 9.312], [10.166, 5.298, 6.506], [2.547, 8.707, 11.632], [6.963, 2.756, 8.665], [8.342, 3.214, 9.434], [9.714, 10.172, 12.645], [1.742, 6.793, 5.734], [3.917, 8.542, 10.664], [8.683, 5.002, 7.112], [9.056, 0.348, 11.345], [8.964, 4.49, 12.067], [6.374, 9.453, 12.48], [5.403, 3.307, 6.707], [3.148, 7.397, 7.911], [1.824, 9.548, 8.235], [3.17, 6.574, 6.506], [3.683, 3.306, 8.685], [4.172, 9.455, 9.301], [4.936, 8.924, 11.824], [8.397, 4.238, 13.57], [8.482, 10.131, 13.698], [3.707, 3.393, 10.336], [4.042, 6.969, 10.344], [0.199, 6.823, 6.256], [8.494, 9.266, 6.828], [4.538, 7.1, 5.778], [6.724, 8.22, 5.257], [4.132, 2.025, 11.129], [2.234, 4.1, 13.231], [7.877, 6.436, 6.891], [0.592, 8.653, 8.822], [2.254, 4.036, 10.685], [10.077, 9.801, 9.306], [9.046, 0.418, 9.754], [1.12, 7.836, 11.61], [3.785, 5.924, 15.317], [7.638, 0.006, 9.066], [7.396, 6.856, 11.887], [4.479, 4.784, 14.403], [3.407, 5.007, 6.758], [8.854, 4.558, 8.686], [1.386, 6.322, 12.114], [5.357, 8.448, 6.195], [8.823, 6.1, 11.796], [4.016, 9.436, 6.537], [6.288, 0.494, 11.983], [8.147, 7.855, 6.046], [7.968, 3.675, 6.427], [6.979, 1.038, 6.719], [7.304, 10.127, 7.54], [5.145, 1.604, 12.367], [5.183, 5.845, 10.103], [10.218, 0.336, 15.765], [4.506, 4.257, 7.673], [0.11, 7.644, 7.658], [5.345, 5.358, 8.587], [3.191, 7.143, 14.475], [3.329, 9.028, 7.986], [9.567, 7.525, 5.278], [6.842, 2.643, 7.055], [8.099, 3.62, 10.989], [5.975, 9.077, 13.987], [7.522, 8.474, 11.857], [0.902, 0.708, 14.741], [4.765, 4.507, 10.906], [7.11, 4.899, 15.771], [6.59, 6.426, 10.562], [1.468, 4.709, 11.918], [0.006, 8.736, 12.369], [0.318, 0.718, 13.213], [10.336, 3.552, 24.741], [2.252, 1.241, 17.95], [7.17, 4.696, 21.076], [10.334, 10.243, 23.216], [5.085, 9.124, 22.928], [5.112, 5.899, 19.402], [4.894, 0.747, 20.367], [5.084, 6.402, 22.729], [5.085, 3.873, 22.919], [6.832, 3.553, 24.739], [5.451, 2.684, 19.948], [8.584, 9.128, 22.923], [3.86, 4.04, 19.461], [6.834, 4.991, 23.209], [10.337, 6.359, 24.681], [10.332, 1.109, 24.693], [4.509, 9.777, 15.871], [1.584, 9.123, 22.924], [0.304, 7.686, 20.453], [3.329, 5.065, 21.165], [1.584, 7.65, 24.313], [3.23, 10.337, 21.144], [4.902, 7.359, 20.752], [8.585, 3.878, 22.927], [3.082, 2.089, 19.458], [2.104, 4.94, 18.967], [4.871, 4.027, 17.65], [8.731, 7.64, 20.772], [5.092, 1.152, 22.732], [8.584, 6.405, 22.727], [3.331, 8.799, 24.743], [6.826, 0.285, 21.028], [5.094, 9.054, 19.806], [2.15, 10.238, 14.833], [6.306, 4.466, 13.937], [1.584, 2.404, 24.318], [8.679, 0.776, 20.451], [5.084, 7.652, 24.316], [2.83, 7.642, 20.517], [10.405, 10.403, 21.093], [10.337, 4.989, 23.21], [3.335, 6.356, 24.685], [1.589, 6.4, 22.727], [10.333, 8.8, 24.74], [3.334, 10.237, 23.215], [6.232, 5.573, 17.79], [6.834, 6.359, 24.684], [6.835, 8.801, 24.742], [8.586, 1.157, 22.732], [1.558, 5.998, 20.516], [1.586, 3.87, 22.923], [1.772, 9.991, 18.633], [3.336, 3.55, 24.74], [3.335, 4.989, 23.21], [8.584, 7.655, 24.311], [5.086, 2.405, 24.314], [3.337, 1.108, 24.684], [8.258, 0.569, 15.478], [1.58, 1.15, 22.735], [6.909, 7.416, 17.61], [10.198, 5.05, 21.055], [6.835, 10.243, 23.217], [1.602, 9.313, 20.451], [8.548, 9.309, 19.685], [9.58, 4.817, 16.966], [8.585, 2.405, 24.318], [6.835, 7.614, 21.1], [3.591, 1.761, 16.46], [6.839, 1.11, 24.692], [0.633, 2.255, 17.851], [9.177, 2.83, 20.025], [9.291, 2.829, 17.841], [8.501, 2.502, 16.064], [4.967, 6.492, 16.281], [7.597, 4.061, 18.47], [6.597, 6.356, 13.219], [3.599, 9.042, 13.888], [0.847, 7.663, 10.047], [6.184, 2.357, 17.897], [8.951, 5.099, 15.456], [6.839, 7.759, 15.5], [6.169, 1.445, 15.652], [1.356, 2.277, 15.102], [8.126, 1.171, 18.422], [7.49, 9.579, 16.409], [4.578, 0.851, 15.426], [0.122, 4.692, 14.642], [5.946, 2.852, 12.924], [1.597, 3.975, 14.832], [6.774, 9.385, 18.483], [4.267, 0.905, 13.589], [8.841, 6.726, 15.219], [8.587, 6.13, 19.439], [5.331, 0.546, 18.398], [8.549, 4.561, 20.216], [2.513, 4.978, 15.914]]}, "structure_after_r2SCAN": {"cell_angstrom": [10.5, 10.5, 30.0], "elements": "O O O O O O Si Si O Si Si O Si Si O O O Si O O O O O Si O Si O O O O O O Si O O Si Si Si O Si O O O O Si O O O Si O O Si Si Si O Si O O O Si O Si O O O Si O O O Si O O O Hf O Hf O O Hf O O O O O Hf Hf O O O O O O Hf O Hf O O O O Hf O O O O O O Hf Hf Hf Hf O O Hf O O O Hf Hf O O O Hf O O O Hf Hf Hf O Hf O O O Hf Hf O O Hf O O O O O Hf O O O O Lu O Lu V Lu O O O O V O O V Lu O O O O V O", "tags": "010010110101110000001111100001100101110110010101000011100010001111111111211221122212122212112112111122211112121122222122212122222121121112112111111111111111111111111111", "positions_angstrom": [[6.141, 8.973, 7.552], [10.6, 4.137, 11.885], [9.391, 1.949, 9.312], [10.166, 5.298, 6.506], [2.613, 8.742, 11.629], [6.963, 2.756, 8.665], [8.351, 3.217, 9.447], [9.816, 10.265, 12.688], [1.742, 6.793, 5.734], [3.977, 8.563, 10.688], [8.683, 5.002, 7.112], [9.132, 0.379, 11.362], [9.062, 4.532, 12.075], [6.468, 9.474, 12.481], [5.403, 3.307, 6.707], [3.148, 7.397, 7.911], [1.824, 9.548, 8.235], [3.17, 6.574, 6.506], [3.683, 3.306, 8.685], [4.172, 9.455, 9.301], [5.011, 8.97, 11.83], [8.526, 4.314, 13.585], [8.602, 10.251, 13.76], [3.792, 3.416, 10.359], [4.121, 6.992, 10.366], [0.199, 6.823, 6.256], [8.494, 9.266, 6.828], [4.538, 7.1, 5.778], [6.724, 8.22, 5.257], [4.239, 2.061, 11.171], [2.338, 4.254, 13.314], [7.877, 6.436, 6.891], [0.592, 8.653, 8.822], [2.368, 4.095, 10.753], [10.077, 9.801, 9.306], [9.054, 0.419, 9.771], [1.175, 7.9, 11.628], [3.966, 5.969, 15.425], [7.638, 0.006, 9.066], [7.473, 6.875, 11.822], [4.648, 4.811, 14.527], [3.407, 5.007, 6.758], [8.854, 4.558, 8.686], [1.45, 6.392, 12.139], [5.357, 8.448, 6.195], [8.908, 6.131, 11.728], [4.016, 9.436, 6.537], [6.379, 0.521, 11.995], [8.147, 7.855, 6.046], [7.968, 3.675, 6.427], [6.979, 1.038, 6.719], [7.304, 10.127, 7.54], [5.268, 1.658, 12.416], [5.263, 5.872, 10.101], [10.402, 0.422, 15.778], [4.506, 4.257, 7.673], [0.11, 7.644, 7.658], [5.345, 5.358, 8.587], [3.385, 7.179, 14.555], [3.329, 9.028, 7.986], [9.567, 7.525, 5.278], [6.842, 2.643, 7.055], [8.19, 3.64, 11.005], [6.113, 9.072, 13.987], [7.604, 8.5, 11.838], [1.076, 0.774, 14.739], [4.883, 4.519, 10.89], [7.246, 4.928, 15.854], [6.685, 6.495, 10.459], [1.566, 4.778, 11.975], [0.082, 8.813, 12.394], [0.444, 0.805, 13.219], [10.511, 3.755, 25.011], [2.381, 1.442, 18.145], [7.394, 4.843, 21.323], [10.51, 10.445, 23.486], [5.26, 9.327, 23.199], [5.324, 6.068, 19.628], [5.095, 0.886, 20.624], [5.259, 6.605, 23.0], [5.26, 4.076, 23.19], [7.008, 3.756, 25.009], [5.565, 2.832, 20.146], [8.76, 9.33, 23.193], [3.998, 4.255, 19.69], [7.01, 5.194, 23.48], [10.512, 6.561, 24.951], [10.508, 1.312, 24.963], [4.715, 9.836, 15.913], [1.759, 9.326, 23.194], [0.474, 7.914, 20.755], [3.52, 5.275, 21.415], [1.759, 7.853, 24.583], [3.409, 10.56, 21.394], [5.095, 7.515, 21.004], [8.761, 4.08, 23.197], [3.152, 2.362, 19.613], [2.278, 5.214, 19.218], [5.0, 4.204, 17.858], [8.898, 7.774, 21.036], [5.267, 1.354, 23.002], [8.76, 6.608, 22.997], [3.507, 9.001, 25.013], [7.006, 0.503, 21.293], [5.331, 9.22, 20.076], [2.294, 10.266, 14.78], [6.459, 4.509, 13.991], [1.76, 2.606, 24.588], [8.851, 0.955, 20.698], [5.259, 7.854, 24.586], [3.018, 7.874, 20.782], [10.569, 10.618, 21.35], [10.512, 5.192, 23.48], [3.51, 6.559, 24.955], [1.764, 6.603, 22.997], [10.508, 9.003, 25.01], [3.51, 10.44, 23.485], [6.376, 5.718, 17.991], [7.009, 6.562, 24.954], [7.01, 9.004, 25.012], [8.761, 1.36, 23.002], [1.75, 6.243, 20.795], [1.762, 4.073, 23.193], [1.891, 10.235, 18.91], [3.511, 3.753, 25.01], [3.511, 5.191, 23.48], [8.759, 7.858, 24.582], [5.261, 2.608, 24.584], [3.512, 1.311, 24.954], [8.447, 0.699, 15.564], [1.756, 1.353, 23.005], [6.998, 7.592, 17.774], [10.331, 5.282, 21.294], [7.01, 10.446, 23.487], [1.771, 9.542, 20.729], [8.689, 9.472, 19.956], [9.637, 4.998, 17.1], [8.76, 2.607, 24.588], [7.009, 7.777, 21.412], [3.737, 1.788, 16.602], [7.014, 1.313, 24.962], [0.768, 2.457, 17.893], [9.372, 3.012, 20.197], [9.406, 2.98, 18.014], [8.681, 2.589, 16.214], [5.136, 6.567, 16.387], [7.733, 4.22, 18.635], [6.643, 6.31, 13.092], [3.778, 9.076, 13.95], [0.881, 7.697, 10.062], [6.287, 2.495, 18.106], [9.036, 5.205, 15.579], [6.96, 7.934, 15.687], [6.306, 1.558, 15.762], [1.595, 2.324, 15.094], [8.263, 1.329, 18.636], [7.661, 9.748, 16.537], [4.734, 0.938, 15.526], [0.225, 4.68, 14.824], [6.084, 2.908, 12.946], [1.738, 4.046, 14.923], [6.971, 9.568, 18.678], [4.432, 0.984, 13.675], [8.896, 6.834, 15.286], [8.718, 6.323, 19.637], [5.463, 0.682, 18.617], [8.748, 4.747, 20.425], [2.663, 5.044, 16.006]]}, "run_times": ["melt and quench of 2 cells with the learned potential PET-MAD, 64 runs (168 atoms): 2,407 to 5,410 s each on 4 vCPUs (AMD EPYC, Intel Xeon).", "r²SCAN relaxation, 128 runs (168 atoms): 108 to 1,601 s each on 16 vCPUs (AMD EPYC, Intel Xeon).", "HSE06 single point, 4 runs (168 atoms): 664 to 1,218 s each on 16 vCPUs (AMD EPYC, Intel Xeon)."]}